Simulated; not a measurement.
{"formula": "AuGeTeO6", "space_group": "C2/c", "property": "magnetic ground state among collinear orders", "method": {"name": "r²SCAN", "program": "dft", "known_error": "On insulators without a U in our tests, it told rightly whether a magnet has a net moment or is an antiferromagnet in 124 of 135, missed measured ordered moments by 0.4 μB on average, and gave an order to 9 of 22 that really have none. Its competing phases and elements may have used any of our builds. Put on one zero, their energies agreed within 0.13 meV per atom in nine of ten, but about one magnetic run in fifty ended in another state."}, "notes": ["The moments are spins alone, and a site's is that within a sphere whose radius is about 0.4 of its atom's shortest bond.", "A label such as O2 counts that element's sites, in the structure's order.", "The values with spin–orbit coupling rest on a further run, with no atom moved and the spins started along c. All the others leave it out."], "caution": "Some of these results are doubtful; see the notes after them.", "structure": {"cell": {"a": 5.017, "b": 8.961, "c": 9.847, "beta": 92.8}, "sites": [["Au", "4a", 0, 0, 0], ["Ge", "4e", 0, 0.2886, 0.25], ["Te", "4e", 0, 0.6208, 0.25], ["O", "8f", 0.1426, 0.4538, 0.3558], ["O", "8f", 0.1904, 0.1426, 0.3625], ["O", "8f", 0.2044, 0.2357, 0.8528]], "relaxed_in": "r²SCAN", "starting_structure": "a calculated one from the Alexandria database"}, "values": {"magnetic_order": "antiferromagnetic", "kind_of_order_is_decided_in_this_method": true, "net_moment_μB_per_formula_unit": 0.0, "site_moments_μB": {"Au": [0.49, -0.49], "O2": [0.06, -0.06], "O1": [0.07, -0.07]}, "with_spin_orbit": {"sizes_of_spin_moments_μB": {"Au": 0.46}}, "without_it_on_the_same_k_points": {"sizes_of_spin_moments_μB": {"Au": 0.48}}, "list_of_orders_from_another_structure_or_filling": [{"order": "parallel spins", "energy_meV_per_magnetic_atom": 0}, {"order": "spins opposed in half of the Au–Au pairs at 4.84 Å and 2/3 at 5.08 Å", "energy_meV_per_magnetic_atom": 5.8}, {"order": "the ground state's order (spins opposed in all of the Au–Au pairs at 4.84 Å and 2/3 at 5.08 Å)", "energy_meV_per_magnetic_atom": 9.5}, {"order": "spins opposed in half of the Au–Au pairs at 4.84 Å and none at 5.08 Å", "energy_meV_per_magnetic_atom": 19.7}]}, "ground_state": {"method": "r²SCAN", "program": "dft", "energy_above_hull_meV_per_atom": 72}, "notes_on_the_results": {"notes": ["By their coarse meshes of k-points, the list's energies can be several meV off.", "The runs in the list of orders had another structure, spin state or filling of the orbitals than the ground state, so their energies don't measure the coupling of its spins.", "The crystal's relaxation began in space group P-31c with 18 atoms in the primitive cell, and didn't keep that symmetry.", "Spins are opposed in all of the Au–Au pairs at 4.92 Å and in none at 5.02 Å. The spins form alternating (011) layers, 3.3 Å apart.", "This is the lowest state found from nine collinear starts. The list's distances and energies, per Au, are from rougher runs with fewer k-points, on the structure to which parallel spins first relaxed. With the two compared states relaxed and with the full k-points, this state lies 42 meV per Au below parallel spins. The list leaves out further states, from +14.2 up.", "This order ends lower than in the list, after a relaxation that strains the crystal by up to 3.0% and shifts atoms by up to 0.46 Å.", "Parallel spins gain 356 meV per Au by a distortion that changes the crystal's symmetry, to which an opposed order led, and the comparison allows for that.", "Without a U, the gap in r²SCAN of a compound with moments on an open d shell can be several times too narrow."]}}